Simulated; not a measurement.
{"formula": "PuSeF", "space_group": "P2_1/m", "property": "refractive index and optical absorption", "method": {"name": "r²SCAN by independent particles, moved to HSE06's gap, without excitons, local fields, phonons or spin–orbit coupling", "program": "dft", "known_error": "We have no test on magnets, and in our tests on 54 other crystals with direct gaps over 1.2 eV, it missed the refractive index measured below the gap by 3% on average."}, "notes": ["Spin–orbit coupling, which is left out, splits a partly filled f shell, and may change the gap and this spectrum markedly.", "The onsets share the error of HSE06's gap. We have no test on such magnets, and in our tests on four magnetic dioxides of actinides HSE06 missed the measured gap by 0.3 eV on average.", "The remaining notes are on the crystal's structure and ground state.", "A partly filled 5f shell has several states in r²SCAN, and a calculation can end in one that is up to 0.1 eV per atom above the lowest, with another gap and another ranking of the magnetic orders.", "r²SCAN puts the filled 5f levels of plutonium too high and the empty ones too low, so the real gap may be much wider than r²SCAN's.", "r²SCAN can choose the wrong magnetic order, or give one to a crystal that really has none."], "caution": "Some of these results are doubtful; see the notes after them.", "structure": {"cell": {"a": 5.74, "b": 4.239, "c": 6.506, "beta": 112.17}, "sites": [["Pu", "2e", 0.161, 0.25, 0.2925], ["Se", "2e", 0.6873, 0.25, 0.3542], ["F", "2e", 0.9106, 0.25, 0.8936]], "relaxed_in": "r²SCAN", "starting_structure": "a calculated one from the Alexandria database"}, "values": {"refractive_index_at_long_wavelengths": 2.26, "electronic_permittivity": 5.11, "refractive_index_at_589_nm": 2.54, "refractive_index_at_589_nm_by_polarisation": {"perpendicular to the ab plane": 2.14, "along b": 2.35, "along a": 3.04}, "birefringence_at_long_wavelengths": 0.544, "birefringence_at_589_nm": 0.901, "abbe_number": null, "onset_of_direct_absorption_at_1_per_μm_eV": 2.33, "onset_above_band_gap_eV": 0.48, "onset_of_direct_absorption_at_10_per_μm_eV": 2.41, "direct_absorption_at_589_nm_per_μm": 0.037, "efficiency_of_an_ideal_solar_cell_0.5_μm_thick_by_direct_absorption_percent": 12.5}, "ground_state": {"method": "r²SCAN", "program": "dft", "energy_above_hull_meV_per_atom": 41, "magnetic_order": "antiferromagnetic", "kind_of_order_is_decided_in_this_method": false}, "notes_on_the_results": {"notes": ["Every transition is moved up by 1.62 eV, which makes the least direct gap 1.93 eV, as in HSE06. The band gap in HSE06 is 1.86 eV, and without phonons nothing is absorbed between the two.", "The transition across r²SCAN's least direct gap is forbidden or nearly so: its Kane energy 2|p|²/m is under 0.01 eV. The first transition at that point whose mean Kane energy is 1 eV or more lies 1.96 eV higher.", "Direct absorption that is under 1 per μm, but can still matter in a thick piece, begins at the least direct gap of 1.93 eV.", "Some polarisation reaches 1 per μm at 2.31 eV, and at 2.57 eV all of them do, a spread of 0.27 eV. The first polarisation lies along b and the last perpendicular to the ab plane, 90° apart.", "Up to 9 eV, the mean ε₂, smoothed by 0.1 eV, has peaks of 3.7 at 2.7 eV, 3.0 at 4.8 eV and 5.7 at 6.4 eV.", "Light of 589 nm lies above the direct gap, so the index there is the real part of a complex one, which we haven't tested and which can change fast with the wavelength. The mean index rises by 0.3198 from 656 to 486 nm, for an Abbe number of 4.8, which doesn't count, since the crystal absorbs at or near those wavelengths.", "Sunlight (AM1.5G) offers 18.1 mA/cm² above the band gap of 1.86 eV, of which a film 500 nm thick on a mirror, with no reflection at its front, absorbs 8.9 by direct transitions. With only the radiative loss of a perfect absorber with that gap, a film's efficiency would be 12.5%. That is as uncertain as the absorption near the edge.", "The shift exceeds the gap that it corrects, so the strength of the absorption near the edge is uncertain. Where that absorption is strong, the index is uncertain too, even at long wavelengths. In a magnet one shift for all transitions is crude, and those within an ion's own shell, which colour many such crystals, are missing. With Pu, spin–orbit coupling could lower the edge by anything from almost nothing to about 1.2 eV, and no value from this spectrum is corrected for that. If p, d or f levels of Pu form a band edge, spin–orbit coupling mixes them, which can brighten a weak or forbidden transition, though not one that parity forbids, and can shrink the spread between polarisations. r²SCAN misplaces the f levels of Pu, so the transitions from or to them are unreliable.", "The remaining notes are on the crystal's structure and ground state.", "The ground state's moments on plutonium are the spins alone, without the orbital moments that spin–orbit coupling brings. The real moments on plutonium, and their order, may be quite different, or they may vanish.", "The magnetic order is undecided, since the lowest states are too close to rank with confidence."]}, "run_times": {"this_property": ["HSE06 single point with band energies, 2 runs (12 atoms, 30 k-points, bands at 7 k-points, spin-polarised): 6.6 to 13 min each on 16 vCPUs (Intel Xeon).", "PBEsol+U single point, 2 runs (12 atoms, 8 k-points, spin-polarised): 11 to 36 s each on 4 vCPUs (Intel Xeon).", "PBEsol+U search for the lowest filling of the orbitals (12 atoms, 8 k-points, spin-polarised, light settings): 5.7 min on 4 vCPUs (Intel Xeon).", "r²SCAN single point with independent-particle optics, 2 runs (12 atoms, 144 k-points, spin-polarised): 2.3 min (1 k-point for the optics, 64 empty bands) and 14 min (102 empty bands, k·p interpolation between the k-points) on 16 vCPUs (Intel Xeon).", "Together these used 10 vCPU-hours."]}}